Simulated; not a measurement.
{"formula": "ZnGeN2", "space_group": "P2_1/c", "property": "Seebeck coefficient against doping and temperature", "of": {"carriers": "holes"}, "method": {"name": "Boltzmann equation at a constant relaxation time, on r²SCAN's bands with spin–orbit coupling", "program": "The DFT code and BoltzTraP2 26.3.1", "known_error": "In our only tests with gaps over 1 eV in r²SCAN, on three oxides and TiCoSb, whose gaps reach 2.2 eV, it fell short of all 14 measured coefficients, typically by a third."}, "notes": ["BoltzTraP2 interpolated the bands from 187 k-points that symmetry leaves distinct, and misses further points near the edges by about 1 meV.", "Each mass is that of one parabolic band with as many holes and the same conductivity or Seebeck coefficient.", "The values without an axis are for grains of all orientations side by side. In so low a symmetry the axes are the conductivity's principal ones, which are found anew at each doping and temperature.", "While one sign of carrier conducts, the coefficient depends on how the relaxation time changes with energy, and not on its length. The second set of values has scattering in proportion to the density of states, which in doped crystals missed measurements by more, nearly always falling short, and sometimes had the wrong sign.", "Doping only moves the Fermi level in the static crystal's bands, which is crude at 10²¹ per cm³. Phonon drag and polarons are left out, and whether the crystal can be so doped or so heated isn't calculated.", "The remaining notes are on the crystal's structure and ground state.", "The gap in r²SCAN is typically 20 to 30% too narrow, by our tests."], "caution": "Some of these results are doubtful; see the notes after them.", "structure": {"cell": {"a": 5.477, "b": 6.381, "c": 5.47, "beta": 91.22}, "sites": [["Zn", "4e", 0.1751, 0.1325, 0.4063], ["Ge", "4e", 0.3327, 0.6373, 0.4156], ["N", "4e", 0.2038, 0.6468, 0.101], ["N", "4e", 0.3206, 0.1218, 0.0766]], "relaxed_in": "r²SCAN", "starting_structure": "a calculated one from the Alexandria database"}, "values": {"net_doping_per_cm3": [1e+18, 1e+19, 1e+20, 1e+21], "seebeck_coefficient_microvolt_per_K": {"300 K": [627, 429, 236, 84], "600 K": [720, 521, 325, 146], "900 K": [776, 578, 380, 193]}, "seebeck_coefficient_with_scattering_by_density_of_states_microvolt_per_K": {"300 K": [590, 392, 198, 45], "600 K": [665, 466, 270, 87], "900 K": [712, 514, 316, 126]}, "seebeck_coefficient_by_axis_microvolt_per_K": {"best conducting": {"300 K": [600, 403, 209, 94], "600 K": [690, 492, 296, 158], "900 K": [788, 590, 392, 199]}, "second": {"300 K": [661, 463, 266, 66], "600 K": [742, 544, 346, 123], "900 K": [751, 553, 356, 174]}, "third": {"300 K": [654, 455, 259, 95], "600 K": [740, 542, 345, 161], "900 K": [795, 596, 399, 209]}}, "conductivity_over_relaxation_time_1e18_per_ohm_m_s": {"300 K": [0.016, 0.16, 1.6, 15], "600 K": [0.015, 0.15, 1.5, 13], "900 K": [0.013, 0.13, 1.3, 12]}, "conductivity_over_relaxation_time_by_axis_1e18_per_ohm_m_s": {"best conducting": {"300 K": [0.026, 0.26, 2.5, 17], "600 K": [0.019, 0.19, 1.8, 16], "900 K": [0.014, 0.14, 1.4, 14]}, "second": {"300 K": [0.014, 0.14, 1.4, 17], "600 K": [0.015, 0.15, 1.6, 14], "900 K": [0.014, 0.14, 1.4, 12]}, "third": {"300 K": [0.0093, 0.094, 0.97, 11], "600 K": [0.01, 0.1, 1.0, 10], "900 K": [0.0095, 0.095, 0.95, 9.2]}}, "fermi_level_below_the_valence_band_top_eV": {"300 K": [-0.13, -0.07, -0.01, 0.11], "600 K": [-0.31, -0.19, -0.07, 0.08], "900 K": [-0.52, -0.34, -0.16, 0.04]}, "conductivity_mass_in_electron_masses": {"300 K": [1.7, 1.7, 1.7, 1.9], "600 K": [1.9, 1.9, 1.9, 2.1], "900 K": [2.2, 2.2, 2.2, 2.4]}, "seebeck_mass_in_electron_masses": {"300 K": [2.8, 2.8, 2.8, 2.9], "600 K": [2.9, 2.9, 2.9, 2.9], "900 K": [3.0, 3.0, 3.0, 3.0]}, "highest_power_factor_over_relaxation_time_1e10_W_per_m_K2_s": {"300 K": 11, "600 K": 29, "900 K": 43}, "doping_at_that_power_factor_per_cm3": {"300 K": 4e+20, "600 K": 1e+21, "900 K": 1e+21}, "seebeck_coefficient_at_that_power_factor_microvolt_per_K": {"300 K": 128, "600 K": 149, "900 K": 193}, "gap_of_these_bands_eV": 2.06}, "ground_state": {"method": "r²SCAN", "program": "dft", "energy_above_hull_meV_per_atom": 81, "magnetic_order": "none"}, "notes_on_the_results": {"notes": ["The bands have a gap of 2.06 eV, against a gap of 2.06 eV without spin–orbit coupling.", "Within 0.3 eV of their top, the valence bands have maxima at Γ (one valley), at Γ (one valley, 0.06 eV lower) and at a point near k = (0.07, 0, −0.06) (2 valleys, 0.23 eV lower). Here k is in the reciprocal axes of the conventional cell. Valleys with a barrier of under 15 meV between them count as one.", "The highest power factor is sought among the dopings of 10¹⁷ to 10²¹ per cm³ that give the coefficient the carriers' own sign, and leave the Fermi level within 0.5 eV of the gap. At 900 K it is still rising at one of those limits.", "The remaining notes are on the crystal's structure and ground state.", "The crystal lies 81 meV per atom above another structure of this formula, a measured one (COD 1528213) in space group Pna2_1."]}, "run_times": {"this_property": ["r²SCAN+SOC single point with band energies, 3 runs (16 atoms, 54 k-points): from 23 s (bands at 46 k-points) to 52 s (bands at 65 k-points) on 16 vCPUs (Intel Xeon), summing to 2.1 min.", "BoltzTraP2, band interpolation and Boltzmann transport (16 atoms, 8 bands, 187 irreducible k-points): 4 s on 4 vCPUs (Intel Xeon).", "BoltzTraP2, band interpolation and search for valleys (16 atoms, 8 bands, 187 irreducible k-points): 2 s on 4 vCPUs (Intel Xeon).", "Together these used 33 vCPU-minutes."]}}